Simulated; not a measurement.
{"formula": "Ca12Al14O33", "space_group": "I-4", "property": "relaxed structure and ground state", "method": {"name": "PBE", "program": "dft", "in_general": "The crystal is relaxed with density functional theory in a plane-wave PAW code, using PBE, a GGA functional, with spin. DFT starts from a learned potential's guess (PET-MAD or PET-OMat) where that lies near the starting structure, and from the starting structure too where the guess goes far. A few collinear magnetic orders are tried wherever a moment survives, and the relaxation keeps the starting symmetry unless such an order lowers it. All this is at 0 K, for perfectly ordered crystals, without zero-point energy, spin–orbit coupling, a Hubbard U or long-range dispersion forces.", "caveats": ["The real crystal has an extra oxide ion in a sixth of its cages, at random. This is an ordered model of it."]}, "structure": {"cell": {"a": 12.111, "c": 12.007}, "sites": [["Ca", "4e", 0, 0, 0.3233], ["Ca", "4f", 0, 0.5, 0.514], ["Ca", "8g", 0.1117, 0.2468, 0.1232], ["Ca", "8g", 0.1353, 0.7534, 0.6235], ["Al", "2a", 0, 0, 0], ["Al", "2c", 0, 0.5, 0.25], ["Al", "8g", 0.0167, 0.7694, 0.857], ["Al", "8g", 0.0179, 0.7303, 0.3927], ["Al", "8g", 0.1258, 0.2503, 0.6257], ["O", "2b", 0, 0, 0.5], ["O", "8g", 0.035, 0.1917, 0.7232], ["O", "8g", 0.0368, 0.3086, 0.5256], ["O", "8g", 0.0581, 0.597, 0.3413], ["O", "8g", 0.0603, 0.8933, 0.921], ["O", "8g", 0.0672, 0.3179, 0.9365], ["O", "8g", 0.0698, 0.1943, 0.3074], ["O", "8g", 0.1477, 0.7118, 0.8158], ["O", "8g", 0.1535, 0.7796, 0.4275]], "relaxed_in": "PBE", "starting_structure": "a calculated one from the Alexandria database", "before_relaxation": {"space_group": "I-4", "cell": {"a": 12.117, "c": 12.015}, "sites": [["Ca", "4e", 0, 0, 0.3227], ["Ca", "4f", 0, 0.5, 0.5141], ["Ca", "8g", 0.1116, 0.2468, 0.1232], ["Ca", "8g", 0.1354, 0.7535, 0.6234], ["Al", "2a", 0, 0, 0], ["Al", "2c", 0, 0.5, 0.25], ["Al", "8g", 0.0167, 0.7694, 0.857], ["Al", "8g", 0.0179, 0.7304, 0.3927], ["Al", "8g", 0.1258, 0.2504, 0.6257], ["O", "2b", 0, 0, 0.5], ["O", "8g", 0.0352, 0.1921, 0.7234], ["O", "8g", 0.037, 0.3082, 0.5253], ["O", "8g", 0.0578, 0.5972, 0.3412], ["O", "8g", 0.0599, 0.8933, 0.9209], ["O", "8g", 0.0672, 0.3179, 0.9366], ["O", "8g", 0.0697, 0.1941, 0.3074], ["O", "8g", 0.1475, 0.7116, 0.8161], ["O", "8g", 0.1533, 0.7797, 0.4272]]}}, "values": {"volume_Å3_per_atom": 14.93, "density_g_per_cm3": 2.61, "formation_energy_eV_per_atom": -3.024, "band_gap_eV": 2.01, "least_direct_gap_eV": 2.01, "magnetic_order": "none"}, "notes_on_the_results": {"notes": ["Relaxed Ca₁₂Al₁₄O₃₃: space group I-4, 59 atoms in the primitive cell, 14.93 Å³ per atom, 2.61 g/cm³", "Neighbours: Ca1 has 5 O (1 at 2.12, 2 at 2.43 and 2 at 2.51 Å) [distorted CaO₅ square pyramid; 2 more O at 3.29 Å]. Ca2, Ca3 and Ca4 have 6 O at 2.32 to 2.56 Å [distorted CaO₆ trigonal prism]. Al1, Al2, Al3, Al4 and Al5 have 4 O at 1.74 to 1.80 Å [AlO₄ tetrahedron, angles 98 to 121°]. O1 has 2 Ca at 2.12 Å (180° apart). O2, O3, O4, O8 and O9 have 2 Al at 1.75 to 1.80 Å (135 to 138° apart) and 2 Ca at 2.36 to 2.56 Å. O5 has 2 Al at 1.76 and 1.77 Å (137° apart) and 1 Ca at 2.32 Å. O6 and O7 have 1 Al at 1.74 to 1.75 Å and 3 Ca at 2.36 to 2.51 Å. The shortest Ca–Al distance is 3.13 Å, Al–Al 3.28 Å and Ca–Ca 3.47 Å.", "Formation energy: −3.024 eV per atom, from fcc Ca (space group Fm-3m), fcc Al (space group Fm-3m) and O₂ molecules.", "Magnetism: no moments survive from a start with parallel spins.", "Band gap (PBE): 2.01 eV, direct, at Γ."]}, "run_times": {"this_calculation": ["The learned potential PET-MAD, first guess at the structure, which DFT may not use (59 atoms): 22 s on 4 vCPUs (AMD EPYC).", "PBE single point, 2 runs (59 atoms): 14 s (45 k-points) and 19 s (16 k-points, spin-polarised) on 16 vCPUs.", "PBE relaxation (59 atoms, 16 k-points, 5 steps): 28 s on 16 vCPUs (AMD EPYC).", "PBE single point with band energies, 2 runs (59 atoms, 16 k-points): 21 s (bands at 14 k-points) and 28 s (bands at 3 k-points) on 16 vCPUs (Intel Xeon).", "Together these used 31 vCPU-minutes."]}}